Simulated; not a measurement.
{"series": "Core levels after adsorption of NF3 on bare silicides and aluminides", "what_changes": "the compound", "about": "These values are gathered from the members' own records, and the series may have further members that aren't given here. A pair of members is compared in the methods that have both. The methods disagree on it if two put it in opposite orders, each by more than any stated margin, and it's otherwise too close to tell if one is within that margin. Signs are counted likewise. A percentage is null where the mean size is within the margin. Agreement between methods doesn't show that they're right.", "quantities": [{"quantity": "N 1s binding energy from the Fermi level, in eV", "methods_and_checks": ["Plane-wave PAW DFT in VASP 6.6.1, as the difference of total energies with and without a core hole, corrected on a surface for the hole's periodic images. Each functional takes the same structure, which r²SCAN+rVV10 in our DFT code relaxed, mostly from a learned potential's proposal. Each element's binding energies are tied to one measured line, so the functionals' agreement on their size shows little, and it's their changes between members that test them. The runs have a frozen core, and on our test molecules r²SCAN's 2p shifts of Al, Si, P and S were on average 6 to 7% larger than all-electron PySCF's, by up to 0.6 eV, and some metals' were off by as large a share or more. A small shift whose initial- and final-state parts nearly cancel can be off by a larger one. A member with unlike atoms of an element gives the sort that its note names. Unless the quantity names an element, that atom can be of another element from one member to the next, as the one that binds comes first. Outside metals each face has its own zero, its vacuum level, so a change of binding energy between faces includes that of their potentials, and spectra wouldn't show it as it stands. Members can differ in their site and coverage, and their own records have the known errors."], "members": [{"member": "bare C54-TiSi₂(001)", "note": "1s of N in NF3, bonded to 3 F, and to Ti of the surface; its sort is unchecked against measurements", "r²SCAN": 405.22, "RPBE": 404.83, "PBEsol": 404.97}, {"member": "bare NiSi(010), in the setting Pnma, whose b is the shortest axis", "note": "1s of N in NF3, bonded to 3 F, and to Ni of the surface; its sort is unchecked against measurements", "r²SCAN": 405.38, "RPBE": 405.01, "PBEsol": 405.17}, {"member": "bare RuAl(110)", "note": "1s of N in NF3, bonded to 3 F, and to Ru of the surface; its sort is unchecked against measurements", "r²SCAN": 404.08, "RPBE": 403.82, "PBEsol": 404.0}], "agreement": {"margin": 0.1, "all methods": {"on_each_member's_sign": {"agree": 3, "disagree": 0}, "on_each_pair's_order": {"agree": 3, "disagree": 0}}, "RPBE against r²SCAN": {"on_each_member's_sign": {"agree": 3, "disagree": 0}, "on_each_pair's_order": {"agree": 3, "disagree": 0}, "mean_difference": -0.34, "mean_absolute_difference_as_percent_of_the_mean_size": 0.1, "mean_absolute_difference_in_changes_between_members_as_percent_of_their_mean_size": 10.0}, "PBEsol against r²SCAN": {"on_each_member's_sign": {"agree": 3, "disagree": 0}, "on_each_pair's_order": {"agree": 3, "disagree": 0}, "mean_difference": -0.18, "mean_absolute_difference_as_percent_of_the_mean_size": 0.0, "mean_absolute_difference_in_changes_between_members_as_percent_of_their_mean_size": 13.1}}}, {"quantity": "shift from free NF3's N bonded to 3 F, in eV", "methods_and_checks": ["Plane-wave PAW DFT in VASP 6.6.1, as the difference of total energies with and without a core hole, corrected on a surface for the hole's periodic images. Each functional takes the same structure, which r²SCAN+rVV10 in our DFT code relaxed, mostly from a learned potential's proposal. Each element's binding energies are tied to one measured line, so the functionals' agreement on their size shows little, and it's their changes between members that test them. The runs have a frozen core, and on our test molecules r²SCAN's 2p shifts of Al, Si, P and S were on average 6 to 7% larger than all-electron PySCF's, by up to 0.6 eV, and some metals' were off by as large a share or more. A small shift whose initial- and final-state parts nearly cancel can be off by a larger one. A member with unlike atoms of an element gives the sort that its note names. Unless the quantity names an element, that atom can be of another element from one member to the next, as the one that binds comes first. Outside metals each face has its own zero, its vacuum level, so a change of binding energy between faces includes that of their potentials, and spectra wouldn't show it as it stands. Members can differ in their site and coverage, and their own records have the known errors."], "members": [{"member": "bare C54-TiSi₂(001)", "note": "1s of N in NF3, bonded to 3 F, and to Ti of the surface; counted from free NF3's N bonded to 3 F; its sort is unchecked against measurements", "r²SCAN": -5.22, "RPBE": -5.39, "PBEsol": -5.32}, {"member": "bare NiSi(010), in the setting Pnma, whose b is the shortest axis", "note": "1s of N in NF3, bonded to 3 F, and to Ni of the surface; counted from free NF3's N bonded to 3 F; its sort is unchecked against measurements", "r²SCAN": -4.11, "RPBE": -4.33, "PBEsol": -4.22}, {"member": "bare RuAl(110)", "note": "1s of N in NF3, bonded to 3 F, and to Ru of the surface; counted from free NF3's N bonded to 3 F; its sort is unchecked against measurements", "r²SCAN": -5.39, "RPBE": -5.48, "PBEsol": -5.34}], "agreement": {"margin": 0.1, "all methods": {"on_each_member's_sign": {"agree": 3, "disagree": 0}, "on_each_pair's_order": {"agree": 2, "disagree": 0, "too_close_to_tell": 1}}, "RPBE against r²SCAN": {"on_each_member's_sign": {"agree": 3, "disagree": 0}, "on_each_pair's_order": {"agree": 2, "disagree": 0, "too_close_to_tell": 1}, "mean_difference": -0.16, "mean_absolute_difference_as_percent_of_the_mean_size": 3.3, "mean_absolute_difference_in_changes_between_members_as_percent_of_their_mean_size": 10.2}, "PBEsol against r²SCAN": {"on_each_member's_sign": {"agree": 3, "disagree": 0}, "on_each_pair's_order": {"agree": 2, "disagree": 0, "too_close_to_tell": 1}, "mean_difference": -0.0533, "mean_absolute_difference_as_percent_of_the_mean_size": 1.8, "mean_absolute_difference_in_changes_between_members_as_percent_of_their_mean_size": 12.5}}}, {"quantity": "F 1s binding energy from the Fermi level, in eV", "methods_and_checks": ["Plane-wave PAW DFT in VASP 6.6.1, as the difference of total energies with and without a core hole, corrected on a surface for the hole's periodic images. Each functional takes the same structure, which r²SCAN+rVV10 in our DFT code relaxed, mostly from a learned potential's proposal. Each element's binding energies are tied to one measured line, so the functionals' agreement on their size shows little, and it's their changes between members that test them. The runs have a frozen core, and on our test molecules r²SCAN's 2p shifts of Al, Si, P and S were on average 6 to 7% larger than all-electron PySCF's, by up to 0.6 eV, and some metals' were off by as large a share or more. A small shift whose initial- and final-state parts nearly cancel can be off by a larger one. A member with unlike atoms of an element gives the sort that its note names. Unless the quantity names an element, that atom can be of another element from one member to the next, as the one that binds comes first. Outside metals each face has its own zero, its vacuum level, so a change of binding energy between faces includes that of their potentials, and spectra wouldn't show it as it stands. Members can differ in their site and coverage, and their own records have the known errors."], "members": [{"member": "bare C54-TiSi₂(001)", "note": "1s of F in NF3, bonded to N; its sort is unchecked against measurements", "r²SCAN": 686.74, "RPBE": 686.62, "PBEsol": 686.68}, {"member": "bare NiSi(010), in the setting Pnma, whose b is the shortest axis", "note": "1s of F in NF3, bonded to N; its sort is unchecked against measurements", "r²SCAN": 686.48, "RPBE": 686.36, "PBEsol": 686.42}, {"member": "bare RuAl(110)", "note": "1s of F in NF3, bonded to N; its sort is unchecked against measurements", "r²SCAN": 685.18, "RPBE": 685.12, "PBEsol": 685.2}], "agreement": {"margin": 0.1, "all methods": {"on_each_member's_sign": {"agree": 3, "disagree": 0}, "on_each_pair's_order": {"agree": 3, "disagree": 0}}, "RPBE against r²SCAN": {"on_each_member's_sign": {"agree": 3, "disagree": 0}, "on_each_pair's_order": {"agree": 3, "disagree": 0}, "mean_difference": -0.1, "mean_absolute_difference_as_percent_of_the_mean_size": 0.0, "mean_absolute_difference_in_changes_between_members_as_percent_of_their_mean_size": 3.8}, "PBEsol against r²SCAN": {"on_each_member's_sign": {"agree": 3, "disagree": 0}, "on_each_pair's_order": {"agree": 3, "disagree": 0}, "mean_difference": -0.0333, "mean_absolute_difference_as_percent_of_the_mean_size": 0.0, "mean_absolute_difference_in_changes_between_members_as_percent_of_their_mean_size": 5.1}}}, {"quantity": "shift from free NF3's F bonded to N, in eV", "methods_and_checks": ["Plane-wave PAW DFT in VASP 6.6.1, as the difference of total energies with and without a core hole, corrected on a surface for the hole's periodic images. Each functional takes the same structure, which r²SCAN+rVV10 in our DFT code relaxed, mostly from a learned potential's proposal. Each element's binding energies are tied to one measured line, so the functionals' agreement on their size shows little, and it's their changes between members that test them. The runs have a frozen core, and on our test molecules r²SCAN's 2p shifts of Al, Si, P and S were on average 6 to 7% larger than all-electron PySCF's, by up to 0.6 eV, and some metals' were off by as large a share or more. A small shift whose initial- and final-state parts nearly cancel can be off by a larger one. A member with unlike atoms of an element gives the sort that its note names. Unless the quantity names an element, that atom can be of another element from one member to the next, as the one that binds comes first. Outside metals each face has its own zero, its vacuum level, so a change of binding energy between faces includes that of their potentials, and spectra wouldn't show it as it stands. Members can differ in their site and coverage, and their own records have the known errors."], "members": [{"member": "bare C54-TiSi₂(001)", "note": "1s of F in NF3, bonded to N; counted from free NF3's F bonded to N; its sort is unchecked against measurements", "r²SCAN": -4.29, "RPBE": -4.32, "PBEsol": -4.25}, {"member": "bare NiSi(010), in the setting Pnma, whose b is the shortest axis", "note": "1s of F in NF3, bonded to N; counted from free NF3's F bonded to N; its sort is unchecked against measurements", "r²SCAN": -3.59, "RPBE": -3.69, "PBEsol": -3.62}, {"member": "bare RuAl(110)", "note": "1s of F in NF3, bonded to N; counted from free NF3's F bonded to N; its sort is unchecked against measurements", "r²SCAN": -4.87, "RPBE": -4.9, "PBEsol": -4.78}], "agreement": {"margin": 0.1, "all methods": {"on_each_member's_sign": {"agree": 3, "disagree": 0}, "on_each_pair's_order": {"agree": 3, "disagree": 0}}, "RPBE against r²SCAN": {"on_each_member's_sign": {"agree": 3, "disagree": 0}, "on_each_pair's_order": {"agree": 3, "disagree": 0}, "mean_difference": -0.0533, "mean_absolute_difference_as_percent_of_the_mean_size": 1.3, "mean_absolute_difference_in_changes_between_members_as_percent_of_their_mean_size": 5.5}, "PBEsol against r²SCAN": {"on_each_member's_sign": {"agree": 3, "disagree": 0}, "on_each_pair's_order": {"agree": 3, "disagree": 0}, "mean_difference": 0.0333, "mean_absolute_difference_as_percent_of_the_mean_size": 1.3, "mean_absolute_difference_in_changes_between_members_as_percent_of_their_mean_size": 9.4}}}, {"quantity": "shift from the substrate's own line, of a surface atom that the species has changed, in eV", "methods_and_checks": ["Plane-wave PAW DFT in VASP 6.6.1, as the difference of total energies with and without a core hole, corrected on a surface for the hole's periodic images. Each functional takes the same structure, which r²SCAN+rVV10 in our DFT code relaxed, mostly from a learned potential's proposal. Each element's binding energies are tied to one measured line, so the functionals' agreement on their size shows little, and it's their changes between members that test them. The runs have a frozen core, and on our test molecules r²SCAN's 2p shifts of Al, Si, P and S were on average 6 to 7% larger than all-electron PySCF's, by up to 0.6 eV, and some metals' were off by as large a share or more. A small shift whose initial- and final-state parts nearly cancel can be off by a larger one. A member with unlike atoms of an element gives the sort that its note names. Unless the quantity names an element, that atom can be of another element from one member to the next, as the one that binds comes first. Outside metals each face has its own zero, its vacuum level, so a change of binding energy between faces includes that of their potentials, and spectra wouldn't show it as it stands. Members can differ in their site and coverage, and their own records have the known errors."], "members": [{"member": "bare C54-TiSi₂(001)", "note": "2p3/2 of surface Ti bonded to 8 Si, and to N of the species; its sort is unchecked against measurements", "r²SCAN": 0.4, "RPBE": 0.38, "PBEsol": 0.39}, {"member": "bare NiSi(010), in the setting Pnma, whose b is the shortest axis", "note": "2p3/2 of surface Ni bonded to 4 Si, and to N of the species; its sort is unchecked against measurements", "r²SCAN": -0.72, "RPBE": -0.69, "PBEsol": -0.66}, {"member": "bare RuAl(110)", "note": "3d5/2 of surface Ru bonded to 6 Al and 4 Ru, and to N of the species; its sort is unchecked against measurements", "r²SCAN": 0.35, "RPBE": 0.33, "PBEsol": 0.34}], "agreement": {"margin": 0.1, "all methods": {"on_each_member's_sign": {"agree": 3, "disagree": 0}, "on_each_pair's_order": {"agree": 2, "disagree": 0, "too_close_to_tell": 1}}, "RPBE against r²SCAN": {"on_each_member's_sign": {"agree": 3, "disagree": 0}, "on_each_pair's_order": {"agree": 2, "disagree": 0, "too_close_to_tell": 1}, "mean_difference": -0.00333, "mean_absolute_difference_as_percent_of_the_mean_size": 4.8, "mean_absolute_difference_in_changes_between_members_as_percent_of_their_mean_size": 4.5}, "PBEsol against r²SCAN": {"on_each_member's_sign": {"agree": 3, "disagree": 0}, "on_each_pair's_order": {"agree": 2, "disagree": 0, "too_close_to_tell": 1}, "mean_difference": 0.0133, "mean_absolute_difference_as_percent_of_the_mean_size": 5.4, "mean_absolute_difference_in_changes_between_members_as_percent_of_their_mean_size": 6.2}}}]}